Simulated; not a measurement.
{"formula": "AcCrO3", "space_group": "Pm-3m", "property": "effective masses", "method": {"name": "r²SCAN+U without spin–orbit coupling or phonons, as the bare bands' conductivity masses, averaged over each edge's carriers at 300 K", "program": "The DFT code and BoltzTraP2 26.3.1"}, "notes": ["The distance to the next band is the least at one k-point, among the states within 0.1 eV of the edge.", "Spin–orbit coupling on its heavy atoms can change the masses markedly.", "The moments are held in their order, which a real crystal may have lost at 300 K. Another order, even of nearly the same energy, can halve or double a heavy mass.", "These masses can depend strongly on the U, and with the same U two codes differed by a quarter in one of our tests. Real carriers in such a crystal may hop as small polarons, which are left out.", "The remaining notes are on the crystal's structure and ground state.", "In our tests on oxides, the gap in r²SCAN with a U missed measured ones by 0.5 eV on average, and was about as often too wide as too narrow.", "r²SCAN+U can choose the wrong magnetic order, or give one to a crystal that really has none."], "caution": "Some of these results are doubtful; see the notes after them.", "values": {"electron_mass_mₑ": 0.85, "electron_density_of_states_mass_mₑ": 4.3, "effective_density_of_conduction_states_at_300_K_per_cm3": 2.2e+20, "distance_to_the_next_conduction_band_of_its_spin_eV": 0.0, "hole_mass_mₑ": 3.8, "hole_density_of_states_mass_mₑ": 15, "effective_density_of_valence_states_at_300_K_per_cm3": 1.5e+21, "distance_to_the_next_valence_band_of_its_spin_eV": 0.0}, "structure": {"cell": {"a": 3.939}, "sites": [["Cr", "1a", 0, 0, 0], ["Ac", "1b", 0.5, 0.5, 0.5], ["O", "3d", 0.5, 0, 0]], "relaxed_in": "r²SCAN+U (U = 1 eV on Cr)", "starting_structure": "a calculated one from the Materials Project"}, "ground_state": {"method": "r²SCAN+U", "program": "dft", "energy_above_hull_meV_per_atom": 0, "magnetic_order": "antiferromagnetic"}, "notes_on_the_results": {"notes": ["Two bands of one spin meet at the conduction bottom, to within 5 meV.", "Two bands of one spin meet at the valence top, to within 5 meV.", "The magnetic cell is twice as large as the crystal's primitive cell. That folds the bands, so the next band can be the same one, brought from another wavevector."], "on_the_method": {"known_error": "We have no test on magnets or on bands as narrow as its holes', whose masses depend strongly on the functional and the U, and whose real carriers often hop as small polarons."}}, "run_times": {"this_property": ["r²SCAN+U single point with band energies, 3 runs (10 atoms, 7×7×7 k-mesh, spin-polarised): from 10 s (bands at 1 k-point) to 20 s (bands at 62 k-points) on 4 vCPUs (AMD EPYC), summing to 41 s.", "r²SCAN+U single point with band energies, 4 runs (10 atoms, 7×7×7 k-mesh, spin-polarised): from 15 s (bands at 133 k-points) to 20 s (bands at 320 k-points) on 16 vCPUs (AMD EPYC), summing to 71 s.", "BoltzTraP2, band interpolation and Boltzmann transport (10 atoms, 10 bands, 422 irreducible k-points): 20 s on 4 vCPUs (Intel Xeon).", "Together these used 23 vCPU-minutes."]}}